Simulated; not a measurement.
{"formula": "Y2CoNi3Ge4", "space_group": "P-4m2", "property": "magnetic moments under pressure", "method": {"name": "r²SCAN, from cells of slightly less and more volume with the shape and atoms relaxed, at 0 K", "program": "dft", "known_error": "In our tests of r²SCAN on three strongly magnetic metals, the net moment's fall with pressure was within 12% of the measured one in two of them, but three times too small in YFe₂, and in 29 crystals whose d ln m/d ln V was 1 or more, another meta-GGA found no magnetic order in half, and typically differed by a factor of two in the rest."}, "notes": ["The remaining notes are on the crystal's structure and ground state.", "r²SCAN can give a metal moments that are too large, or that the real one lacks, and can choose the wrong order."], "structure": {"cell": {"a": 4.039, "c": 9.665}, "sites": [["Y", "2g", 0, 0.5, 0.2486], ["Co", "1a", 0, 0, 0], ["Ni", "1b", 0.5, 0.5, 0], ["Ni", "2g", 0, 0.5, 0.6261], ["Ge", "1c", 0.5, 0.5, 0.5], ["Ge", "1d", 0, 0, 0.5], ["Ge", "2g", 0, 0.5, 0.8696]], "relaxed_in": "r²SCAN", "starting_structure": "a calculated one from the Alexandria database"}, "values": {"log_moment_slope_with_log_volume": 1.57, "hydrostatic_bulk_modulus_GPa": 130}, "ground_state": {"method": "r²SCAN", "program": "dft", "energy_above_hull_meV_per_atom": 0, "magnetic_order": "antiferromagnetic"}, "notes_on_the_results": {"notes": ["With 2% less and more volume (steps of 0.02 in ln V), and the shape and atoms relaxed, in the same magnetic order, the pressure changes by +2.73 and −2.48 GPa, which is a bulk modulus of 130 GPa. Each 1% of volume changes a by 0.36% and c by 0.27%.", "The integral of the spin density's size, which is 0.19 μB per atom, changes by −3.21% when squeezed and by +3.05% when stretched, so d ln m/d ln V is 1.57."]}, "run_times": {"this_property": ["r²SCAN relaxation in a fixed cell, 5 runs (20 atoms, 294 k-points, spin-polarised): from 42 s (1 step) to 2.2 min (4 steps) on 16 vCPUs, summing to 6.8 min."]}}